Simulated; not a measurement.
{"formula": "Fe4Co", "space_group": "I4/m", "property": "optical response and colour of a metal", "method": {"name": "r²SCAN", "program": "dft", "known_error": "In our tests on 21 metals, its reflectance near 633 nm missed the measured one by 4 percentage points in the median, but by 19 to 28 in copper, TiN and AuAl₂, and in an earlier test by 38 in VN."}, "notes": ["The spectrum is that of independent particles, without local fields or spin–orbit coupling. The free electrons' damping isn't calculated, but taken as 0.1 eV. The transitions between bands are smeared by 0.1 eV, and their lifetimes, which would smooth peaks and dips, are left out.", "A reflectance is a flat surface's at normal incidence, and the colour is that of its mirror reflection in daylight. They and ε are means over polarisations. The film is free-standing and has that mean ε, and the sunlight is AM1.5G. The sphere is far smaller than the wavelength, and a value for a range is a mean over photon energy. The dip is the lowest clear local minimum from 390 to 750 nm, and its place is only rough.", "These are the figures of the magnetic order that is given, and can change much with that order. The plasma energy and colour can be far off if the moments are false.", "The lowest plasmon is taken as the first energy at which ε₁ rises through zero with an ε₂ under 2, or under 5 if that zero is sharp. The strongest peak of energy loss can lie far higher.", "The remaining notes are on the crystal's structure and ground state.", "r²SCAN can give a metal moments that are too large, or that the real one lacks, and can choose the wrong order."], "structure": {"cell": {"a": 6.385, "c": 2.831}, "sites": [["Fe", "8h", 0.2039, 0.4029, 0], ["Co", "2a", 0, 0, 0]], "relaxed_in": "r²SCAN", "starting_structure": "a calculated one from the Alexandria database"}, "values": {"unscreened_plasma_energy_of_free_electrons_eV": 6.26, "least_unscreened_plasma_energy_over_polarisations_eV": 6.19, "polarisation_of_plasmon_and_onset": "none, as they are those of the mean ε", "lowest_plasmon_eV": 7.03, "interband_onset_eV": null, "reflectance_percent": {"450 nm": 51, "550 nm": 51, "633 nm": 54, "650 nm": 55}, "permittivity_at_633_nm": {"ε1": -1.8, "ε2": 19}, "dip_in_reflectance": {"wavelength_nm": 390, "reflectance_percent": 49}, "interband_ε2": {"0.5 eV": 24, "0.75 eV": 20, "1 eV": 23, "1.25 eV": 23, "1.5 eV": 21, "2 eV": 18, "3 eV": 16, "5 eV": 5.8}, "plasmonic_quality_−ε1/ε2_at_633_nm": 0.1, "colour_CIELAB": {"L*": 77, "a*": 1, "b*": 1, "C*": 2}, "sunlight_absorbed_by_an_opaque_piece_percent": 38, "daylight_through_a_10_nm_film_percent": 25, "width_of_hyperbolic_range_eV": 0.0, "absorption_of_a_small_sphere_in_water_um2_per_um3": {"400 to 700 nm": 15, "700 to 1350 nm": 5.8}, "mean_interband_ε2_from_800_to_2500_nm": 22}, "ground_state": {"method": "r²SCAN", "program": "dft", "energy_above_hull_meV_per_atom": 0, "magnetic_order": "ferromagnetic"}, "notes_on_the_results": {"notes": ["The free electrons' plasma energy is 6.26 eV (6.3 across c and 6.2 along c). The mean ε₁ first rises through zero at 2.21 eV, but with an ε₂ of 17 that is too damped to count as a plasmon. The lowest zero that is sharp, or has little loss, is the plasmon at 7.03 eV. By axis, the lowest plasmons are: 7.01 eV (a zero at 2.12 eV is too damped) across c and 7.06 eV (a zero at 2.75 eV is too damped) along c.", "Up to 8 eV, the mean ε₂ of the transitions between bands has local peaks of 20 at 3.6 eV and 6.3 at 7.7 eV. It is already over 1 at 0.3 eV, the lowest energy that is looked at, so no onset is given. A clear window, in which it stays under 1 just above the plasmon, is looked for only where the plasmon lies under 5 eV.", "The absorption of a small sphere of it in water has no strong, clear peak between 0.5 and 5 eV, but rises to 83 μm² per μm³ by 5 eV. The sphere's plasmon needs ε₁ near −3.5 and a small ε₂.", "From 2.12 eV to 2.73 eV, ε₁ is negative for one polarisation and positive for another, and that is the widest of several such stretches. But to count as hyperbolic it has to be larger in size than ε₂ in both, and no such range is 0.05 eV wide. Within that stretch it comes nearest at 2.42 eV, where ε is 1.3 + 18i across c and −1.3 + 17i along c."]}, "run_times": {"this_property": ["r²SCAN single point with independent-particle optics (5 atoms, 1,536 k-points, 45 empty bands, spin-polarised): 37 min on 4 vCPUs (AMD EPYC)."]}}